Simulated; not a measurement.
{"formula": "Ca2AgF6", "space_group": "P-1", "property": "band gap", "method": {"name": "HSE06, without phonons or spin–orbit coupling", "program": "dft", "known_error": "We have no test on such magnets, and in our tests on 44 magnetic insulators of 3d metals HSE06 missed the measured gap by 0.7 eV on average."}, "notes": ["The least direct gap is taken within one spin.", "HSE06's band edges were sought on its k-mesh, at points where the ground state's bands lie at or near their edges, and where its own levels pointed to a narrower gap. So a place that symmetry doesn't fix is usually taken from those bands, and is only rough.", "Coordinates of k are in the reciprocal axes of the conventional cell.", "The remaining notes are on the crystal's structure and ground state.", "r²SCAN can choose the wrong magnetic order, or give one to a crystal that really has none."], "values": {"band_gap_eV": 2.88, "gap_type": "indirect", "valence_top_at": "zone-boundary point k = (0, 0, 0.5)", "conduction_bottom_at": "near k = (−0.29, 0.34, 0.25)", "least_direct_gap_eV": 3.03, "least_direct_gap_at": "near k = (−0.05, 0.06, 0.2)", "sizes_of_the_largest_moments_within_atomic_spheres_μB": {"Ag": 0.64}}, "structure": {"cell": {"a": 3.901, "b": 5.453, "c": 6.442, "alpha": 108.82, "beta": 106.23, "gamma": 94.37}, "sites": [["Ag", "1a", 0, 0, 0], ["Ca", "2i", 0.3256, 0.3341, 0.6652], ["F", "2i", 0.1615, 0.4628, 0.3456], ["F", "2i", 0.1889, 0.9513, 0.3291], ["F", "2i", 0.4539, 0.2563, 0.0134]], "relaxed_in": "r²SCAN", "starting_structure": "a calculated one from the Alexandria database"}, "ground_state": {"method": "r²SCAN", "program": "dft", "energy_above_hull_meV_per_atom": 39, "band_gap_eV": 1.12, "magnetic_order": "ferromagnetic"}, "notes_on_the_results": {"notes": ["Both edges belong to the minority spin.", "The remaining notes are on the crystal's structure and ground state.", "The crystal's relaxation began in space group Immm with 9 atoms in the primitive cell, and didn't keep that symmetry."]}, "run_times": {"this_property": ["HSE06 single point with band energies (9 atoms, 72 k-points, bands at 7 k-points, spin-polarised): 39 s on 16 vCPUs (AMD EPYC)."]}}